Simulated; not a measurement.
{"formula": "SnTeO4", "space_group": "Pnc2", "property": "Mössbauer parameters", "of": {"nucleus": "119Sn"}, "method": {"name": "r²SCAN", "program": "dft", "known_error": "In our tests its isomer shifts missed 27 measured ones by 0.12 mm/s on average, and its splittings were typically a quarter off, and too large for tin(II)."}, "notes": ["The parameters are for atoms at rest. Velocities are for the γ ray of 23.87 keV. The splitting has the sign of eQVzz, for the excited level's tabulated quadrupole moment Q of −132 mb (Stone, IAEA, INDC(NDS)-0833, 2021).", "The isomer shift is against CaSnO₃ or SnO₂, from the density at the nucleus by a straight line that is fitted to the measured shifts of 27 sites. How well it ranks similar crystals hasn't been tested.", "Spin–orbit coupling is left out, which can move the gradients at and beside Sn and Te. In our tests it moved some heavy elements' by next to nothing, and Bi's in Bi₂Se₃ by over half.", "The remaining notes are on the crystal's structure and ground state.", "The gap in r²SCAN is typically 20 to 30% too narrow, by our tests."], "values": {"sites": {"Sn": {"isomer_shift_mm_per_s": 0.2, "quadrupole_splitting_mm_per_s": 0.52, "Vzz_1e21_V_per_m2": -5.84, "asymmetry": 0.72, "Vzz_axis": "along a"}}}, "structure": {"cell": {"a": 5.33, "b": 5.251, "c": 5.706}, "sites": [["Sn", "2a", 0, 0, 0], ["Te", "2b", 0.5, 0, 0.3331], ["O", "4c", 0.165, 0.2403, 0.2724], ["O", "4c", 0.3206, 0.6827, 0.5883]], "relaxed_in": "r²SCAN", "starting_structure": "a calculated one from the Alexandria database"}, "ground_state": {"method": "r²SCAN", "program": "dft", "energy_above_hull_meV_per_atom": 119, "magnetic_order": "none"}, "notes_on_the_results": {"notes": ["By Löwdin's projections, Sn's valence shell holds 0.86 s and 1.45 p electrons, of which the p orbital along the axis of Vzz holds 0.49 electrons, and the two across it 0.48 each on average. These counts move charge from anions to cations, so they compare only between sites with like neighbours, and to about 0.03 electron. In our tests an imbalance of under 0.2 electron followed the gradient poorly. In a few test crystals an s electron was worth about +3.6 mm/s of shift, and a p electron −0.4."]}, "run_times": {"this_property": ["r²SCAN single point with electric field gradients (12 atoms, 250 k-points): 19 s on 4 vCPUs (AMD EPYC).", "r²SCAN single point (12 atoms, 250 k-points): 23 s on 4 vCPUs (AMD EPYC).", "Together these used 2.8 vCPU-minutes."]}}